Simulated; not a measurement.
{"formula": "SmZnPO", "space_group": "R-3m", "property": "lattice thermal conductivity", "of": {"temperature_K": 300}, "method": {"name": "the phonons' Boltzmann equation with three-phonon, four-phonon and isotope scattering, and wave-like tunnelling between branches, on forces from r²SCAN", "program": "Our DFT code, phono3py 4.13 and FourPhonon 1.3, with our own scripts for the force constants", "known_error": "In our test of r²SCAN near 300 K on 44 crystals that are bonded in three dimensions, it lay typically 13% above single crystals' measured values and 50% above polycrystals', and one in ten was off by a factor of 2."}, "notes": ["The crystal is taken as perfectly ordered, and any mixing of its elements on one kind of site, as in a solid solution, would usually lower the conductivity, and greatly if their masses differ widely.", "The conductivity is a mean over directions, for the perfect lattice as it is at 0 K, whether or not that survives to this temperature.", "The force constants were fitted to the forces in 108 randomly displaced supercells, with Born charges found by perturbation theory in our DFT code with r²SCAN.", "The strongest bonds set the cubic forces' share, which says little of a loosely held atom.", "The carriers' medians are weighted by the heat that each mode carries, and that of the free path needn't be the product of the other two. These medians follow whichever modes still carry the heat, so more scattering can raise them.", "Branches are counted from the lowest at each wavevector.", "The phonons' mesh has 1,521 wavevectors, and a listed mode's share of the heat is that of all its equivalent wavevectors together. The modes nearest Γ also stand for the longer waves that the mesh misses, so their shares, and those of the lowest frequencies, depend on the mesh.", "Tunnelling between branches is in the conductivity, and is left out of the shares of the heat and of the medians.", "The grains' walls are taken to scatter every phonon. The values by axis within one grain include tunnelling.", "The 4f levels of Sm, which scatter phonons and hold heat in a real crystal, are left out.", "Wavevectors q are in the reciprocal axes of the conventional cell.", "Our tests of these vibrations against measurement had no crystal with a partly filled 4f shell in the core.", "The remaining notes are on the crystal's structure and ground state.", "Sm is calculated as trivalent, with its 4f electrons held in the core, so their moment and levels are left out. Its PAW file is pslibrary's, regenerated with an added f projector that was set by agreement with VASP.", "Sm's empty 4f level may really lie below the conduction band, and narrow the gap.", "The gap in r²SCAN is typically 20 to 30% too narrow, by our tests."], "caution": "The crystal's structure or ground state is in some doubt; see the notes after the results.", "values": {"conductivity_W_per_m_K": 9.1, "conductivity_by_axis_W_per_m_K": {"a": 11, "b": 11, "c": 5.8}, "isotopically_pure_conductivity_W_per_m_K": 9.4, "conductivity_in_100_nm_grains_W_per_m_K": 4.9, "conductivity_by_axis_within_one_100_nm_grain_W_per_m_K": {"a": 6.0, "b": 6.0, "c": 2.6}, "frequency_below_which_heat_is_carried_in_100_nm_grains_cm-1": {"50%": 79, "90%": 141}, "percent_of_heat_by_the_lowest_three_branches_in_100_nm_grains": 64, "lattice_thermal_diffusivity_mm2_per_s": 4.3, "isochoric_heat_capacity_MJ_per_m3_K": 2.12, "heat_carriers": {"median_free_path_nm": 75, "median_speed_km_per_s": 2.7, "median_lifetime_ps": 27, "percent_of_heat_capacity_that_carries_half_the_heat": 0.76}, "frequency_below_which_heat_is_carried_cm-1": {"50%": 51, "90%": 118}, "percent_of_heat_by_frequency_cm-1": {"0 to 20": 4, "20 to 40": 22, "40 to 60": 29, "60 to 80": 15, "80 to 100": 12, "100 to 120": 7, "120 to 140": 4, "140 to 160": 2, "over 160": 3}, "percent_of_heat_by_branch": {"1": 27, "2": 25, "3": 26, "4": 3, "5": 4, "6": 2, "7 to 24": 12}, "modes_that_carry_the_most_heat": [{"branch": 3, "at": "q = (1/13, 0, 0)", "equivalent_wavevectors": 6, "frequency_cm-1": 41, "speed_km_per_s": 5.3, "lifetime_ps": 66, "percent_of_heat": 5.4}, {"branch": 3, "at": "q = (0, 1/13, 1/3)", "equivalent_wavevectors": 6, "frequency_cm-1": 44, "speed_km_per_s": 5.2, "lifetime_ps": 72, "percent_of_heat": 4.7}, {"branch": 1, "at": "q = (1/13, 0, 1/3)", "equivalent_wavevectors": 6, "frequency_cm-1": 25, "speed_km_per_s": 2.8, "lifetime_ps": 180, "percent_of_heat": 3.5}, {"branch": 2, "at": "q = (1/13, 0, 0)", "equivalent_wavevectors": 6, "frequency_cm-1": 22, "speed_km_per_s": 2.9, "lifetime_ps": 140, "percent_of_heat": 3.2}, {"branch": 3, "at": "q = (1/13, 0, 1/3)", "equivalent_wavevectors": 6, "frequency_cm-1": 44, "speed_km_per_s": 5.0, "lifetime_ps": 39, "percent_of_heat": 2.4}, {"branch": 3, "at": "q = (0, 0, 1/3)", "equivalent_wavevectors": 2, "frequency_cm-1": 20, "speed_km_per_s": 5.4, "lifetime_ps": 210, "percent_of_heat": 2.4}, {"branch": 1, "at": "q = (1/13, 0, 0)", "equivalent_wavevectors": 6, "frequency_cm-1": 22, "speed_km_per_s": 2.9, "lifetime_ps": 88, "percent_of_heat": 2.2}, {"branch": 2, "at": "q = (1/13, 0, 1/3)", "equivalent_wavevectors": 6, "frequency_cm-1": 26, "speed_km_per_s": 3.1, "lifetime_ps": 88, "percent_of_heat": 2.0}], "heat_capacity_weighted_anharmonic_linewidth_percent_of_frequency": 1.8, "cubic_forces_at_classical_thermal_displacements_percent_of_harmonic": 18, "four_phonon_percent_of_heat_carrying_phonons_scattering": 7, "tunnelling_percent_of_conductivity": 2}, "structure": {"cell": {"a": 3.936, "c": 30.774}, "sites": [["Sm", "6c", 0, 0, 0.1192], ["Zn", "6c", 0, 0, 0.3038], ["P", "6c", 0, 0, 0.3863], ["O", "6c", 0, 0, 0.1947]], "relaxed_in": "r²SCAN", "starting_structure": "a calculated one from the Materials Project"}, "ground_state": {"method": "r²SCAN", "program": "our DFT code", "energy_above_hull_meV_per_atom": 0, "magnetic_order_without_4f_moments": "none"}, "notes_on_the_results": {"notes": ["The conductivity would be 8% higher without four-phonon scattering, and 1% lower in the relaxation-time approximation.", "Our own correction for the longest sound waves, which phono3py's mesh samples poorly, gives 12% of the conductivity.", "By the fitted force constants, the lowest optical mode at Γ is 78 cm⁻¹, moving the atoms mostly perpendicular to c, with 47% of its kinetic energy on Zn, 33% on Sm and 19% on P; and the lowest mode of the waves that double the cell, at q = (0, 0, 3/2), is 36 cm⁻¹, moving the atoms mostly perpendicular to c, with 75% of its kinetic energy on Sm and 12% on Zn. Under 40 cm⁻¹ the fit can be off by tens of cm⁻¹, and can hide a weak instability. A mode can be low because its atoms are heavy, so these shares needn't show which atom is held most loosely.", "A separate calculation of its harmonic spectrum, by frozen waves, found no imaginary mode at its own wavevectors.", "The remaining notes are on the crystal's structure and ground state.", "Learned potentials relaxed some other structures of this formula and put them higher, and DFT didn't calculate them, so one may still be lower."]}, "run_times": {"this_property": ["Drawing of randomly displaced supercells: 1 s on 4 vCPUs (Intel Xeon).", "Our DFT code, r²SCAN single point, 58 runs: from 14 s (24 atoms, 18 k-points) to 27 s (40 atoms, 10 k-points) on 4 vCPUs (AMD EPYC), summing to 21 min.", "Our DFT code, r²SCAN single point, 54 runs: from 7 s (32 atoms, 18 k-points) to 29 s (40 atoms, 36 k-points) on 16 vCPUs (AMD EPYC), summing to 9.8 min.", "Our DFT code, r²SCAN DFPT permittivity and Born charges with their ground state (8 atoms, 121 k-points, 864-point k-mesh for the field's response in a reduced basis, 2,560-point k-mesh for the sum of the electric susceptibility): 5.8 min on 16 vCPUs (Intel Xeon).", "phono3py and FourPhonon, phonon Boltzmann transport with three-phonon scattering and randomly sampled four-phonon processes, after a fit of force constants to given forces (8 atoms, 1,521 three-phonon q-points): 2.8 min on 16 vCPUs (AMD EPYC).", "Together these used 6.3 vCPU-hours."]}}